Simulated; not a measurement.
{"material": "amorphous SnO₂", "defect": "holes trapped by the film itself, singly and as a closed-shell pair", "method": "These results are calculated by density functional theory, in the hybrid HSE06 unless a key names another functional. The film is modelled by 6 periodic cells, with no surface, which were chosen from 8 for a low energy and a wide gap. First the learned potential PET-MAD-S 1.6 quenched them from the melt at about 60 K/ps, with springs to keep hot anions from pairing. r²SCAN then aged each by keeping whichever of over 100 local disturbances lowered it, and r²SCAN+rVV10 relaxed it to zero stress. Plain r²SCAN then relaxed its atoms once more. Each site is one cell, with the deepest trap that was found in it at each charge. A pair can lie elsewhere than a single carrier, or switch several bonds, so U needn't be one trap's. Our plane-wave PAW DFT code relaxed each charge at fixed volume and spin, first in r²SCAN (500 eV) from distorted starts and from the neighbouring charges' structures, and then in HSE06 (450 eV) from the best of those, at the k-point (¼, ¼, ¼), with Γ too for the band edges. Spin–orbit coupling and zero-point motion are left out. Charged cells have Kumagai and Oba's correction, and vertical levels that of Gake et al., both in our own code, with the film's dielectric constants from perturbation theory in r²SCAN, at Γ in one to three of its cells.", "known_error": "In our tests, mostly on vacancies, H and main-group guests in oxides and nitrides, a site's thermodynamic level in HSE06 moved by 0.05 eV in VASP at the same structures (root mean square), by 0.2 in a cell four times as large, and by 0.2 with 60% more starts, which moved a mean of six sites by 0.1. Most hardly moved, and a few by 1 eV or more. Those starts moved HSE06's vertical levels by 0.4 eV, and formation energies in both HSE06 and r²SCAN by 0.2, apart from two sites in Si₃N₄. Where we compared them, HSE06's gaps of such cells lay from about 1.5 eV under measured ones (SiO₂ and AlN) to about 1 over (Nb₂O₅), so whether a level near an edge is in a real film's gap isn't settled.", "check_against_measurements": "In HSE06, eleven vertical levels in amorphous oxides were 0.9 eV from measured absorption, photoemission and detrapping energies (root mean square), which misses our bar of 0.6, though an absorption also has the attraction that these leave out. The error in a change was 1.2 eV, against 2.1 for predicting none. HSE06's thermodynamic levels in two silicate glasses failed against redox potentials in melts: under 80% of pairs were in order, and changes were worse than predicting none. A melt compensates each charge and these cells don't, and the errors follow the defect's charge, by about 1 eV for each unit.", "definitions": "A level is the Fermi level at which two relaxed charges are equal in energy, whatever barrier lies between them. A vertical level keeps the atoms of its first charge, and has no attraction between electron and hole. Each method's edges are its own highest filled and lowest empty levels of the same cell with nothing added. They can be tail states, and they and the film's own traps can lie on the miscoordinated atoms that a fast quench leaves. U is the level at which a charge gains an electron less that at which it loses one. A carrier counts as spread if under about half of it lies in a sphere of 15 atoms' volume. So small a cell can't hold a shallow, hydrogen-like state. A state with no unpaired electron is spin-restricted. Each method has its own state of each charge, which is the lowest that it found, except that one with a spread carrier has to be 0.7 eV lower to count. Charges that weren't tried can be lower, as the film itself can trap further carriers. A bond is any contact within 0.45 Å of the covalent radii's sum that no third atom bridges at over 80°.", "charges_tried": ["+2", "+1", "0"], "sites": 6, "levels": [{"charges": "+2/+1", "above_valence_edge_in_hse06_ev": {"mean": 1.73, "standard_deviation": 0.32, "sites": 6}, "below_conduction_edge_in_hse06_ev": {"mean": 0.57, "standard_deviation": 0.31, "sites": 6}, "above_valence_edge_by_site_in_hse06_ev": [1.61, 1.96, 2.04, 1.17, 1.92, 1.69], "above_valence_edge_in_r2scan_ev": {"mean": 0.64, "standard_deviation": 0.29, "sites": 6}}, {"charges": "+1/0", "above_valence_edge_in_hse06_ev": {"mean": 0.95, "standard_deviation": 0.16, "sites": 6}, "below_conduction_edge_in_hse06_ev": {"mean": 1.35, "standard_deviation": 0.14, "sites": 6}, "above_valence_edge_by_site_in_hse06_ev": [0.86, 0.72, 1.13, 0.99, 0.88, 1.14], "above_valence_edge_in_r2scan_ev": {"mean": 0.17, "standard_deviation": 0.15, "sites": 6}}, {"charges": "+2/0", "above_valence_edge_in_hse06_ev": {"mean": 1.34, "standard_deviation": 0.17, "sites": 6}, "below_conduction_edge_in_hse06_ev": {"mean": 0.96, "standard_deviation": 0.15, "sites": 6}, "above_valence_edge_by_site_in_hse06_ev": [1.23, 1.34, 1.59, 1.08, 1.4, 1.42], "above_valence_edge_in_r2scan_ev": {"mean": 0.4, "standard_deviation": 0.18, "sites": 6}}], "vertical_levels": [{"from_charge": "+1", "to_charge": "0", "above_valence_edge_in_hse06_ev": {"mean": 2.51, "standard_deviation": 0.37, "sites": 6}, "below_conduction_edge_in_hse06_ev": {"mean": -0.2, "standard_deviation": 0.32, "sites": 6}, "above_valence_edge_by_site_in_hse06_ev": [2.41, 1.99, 2.94, 2.52, 2.27, 2.92], "notes_on_hse06": ["At 3 of the 6 sites it lies within the conduction band."]}], "u_by_charge_in_hse06_ev": {"+1": {"mean": -0.78, "standard_deviation": 0.38, "sites": 6}}, "states_in_hse06": [{"charge": "+2", "sites_by_where_its_carriers_lie": {"bound": 6}, "sites_where_it_is_the_lowest_of_the_charges_tried_somewhere_in_the_gap": 6, "sites_by_unpaired_electrons": {"0": 6}, "sites_with_a_new_bond_between_anions": {"O–O": 6}}, {"charge": "+1", "sites_by_where_its_carriers_lie": {"bound": 6}, "sites_where_it_is_the_lowest_of_the_charges_tried_somewhere_in_the_gap": 0, "sites_by_unpaired_electrons": {"1": 6}, "sites_by_element_with_most_spin": {"O": 6}}, {"charge": "0", "sites_where_it_is_the_lowest_of_the_charges_tried_somewhere_in_the_gap": 6, "sites_by_unpaired_electrons": {"0": 6}}], "film": {"cells": 6, "atoms_in_a_cell": {"O": 70, "Sn": 35}, "atoms_of_all_its_cells_by_number_of_bonds_in_r2scan": {"O": {"2": 32, "3": 369, "4": 19}, "Sn": {"5": 31, "6": 161, "7": 18}}, "density_in_r2scan_rvv10_g_per_cm3": 6.65, "static_dielectric_constant_in_r2scan": 14.85, "electronic_dielectric_constant_in_r2scan": 4.44, "gap_in_hse06_ev": 2.31, "gap_in_r2scan_ev": 1.22}, "run_times": ["a batch of r²SCAN relaxations in our DFT code, 59 runs (105 atoms): 14 to 586 s each on 16 vCPUs (AMD EPYC).", "a batch of r²SCAN single points in our DFT code, 6 runs (105 atoms): 9 to 14 s each on 16 vCPUs (AMD EPYC).", "a batch of HSE06 relaxations in our DFT code, 37 runs (105 atoms): 94 to 3,792 s each on 16 vCPUs (AMD EPYC).", "a batch of HSE06 single points in our DFT code, 12 runs (105 atoms): 34 to 132 s each on 16 vCPUs (AMD EPYC)."]}